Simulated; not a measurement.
{"formula": "Rb2SbClF6", "space_group": "C2/m", "property": "refractive index and optical absorption", "method": {"name": "r²SCAN by independent particles, moved to HSE06's gap, without excitons, local fields, phonons or spin–orbit coupling", "program": "dft", "known_error": "In our tests on 54 crystals with direct gaps over 1.2 eV, it missed the refractive index measured below the gap by 3% on average, while Abbe numbers were about a quarter too high, and absorption near the edge was often only half the measured."}, "notes": ["If p, d or f levels of Sb form a band edge, spin–orbit coupling mixes them, which can brighten a weak or forbidden transition, though not one that parity forbids, and can shrink the spread between polarisations.", "The onsets share the error of HSE06's gap. In our tests on 31 oxides and halides of Zn, Cd, Ga, In, Ge, Sn or Sb, HSE06's gap was nearly always narrower than the measured one, by 0.55 eV on average.", "The remaining notes are on the crystal's structure and ground state.", "The gap of a halide in r²SCAN is typically 25 to 35% too narrow, by our tests."], "structure": {"cell": {"a": 11.549, "b": 8.226, "c": 5.182, "beta": 112.02}, "sites": [["Rb", "4i", 0.3183, 0, 0.8538], ["Sb", "2a", 0, 0, 0], ["Cl", "2d", 0, 0.5, 0.5], ["F", "4i", 0.0928, 0, 0.3872], ["F", "8j", 0.1103, 0.1619, 0.9636]], "relaxed_in": "r²SCAN", "starting_structure": "a calculated one from the Alexandria database"}, "values": {"refractive_index_at_long_wavelengths": 1.43, "electronic_permittivity": 2.04, "refractive_index_at_589_nm": 1.44, "refractive_index_at_589_nm_by_polarisation": {"along b": 1.43, "at 18° from a": 1.45, "at 40° from c": 1.45}, "birefringence_at_long_wavelengths": 0.018, "birefringence_at_589_nm": 0.017, "abbe_number": 50, "onset_of_direct_absorption_at_1_per_μm_eV": 3.95, "onset_above_band_gap_eV": 0.1, "onset_of_direct_absorption_at_10_per_μm_eV": 7.45, "direct_absorption_at_589_nm_per_μm": 0, "efficiency_of_an_ideal_solar_cell_0.5_μm_thick_by_direct_absorption_percent": 0.1}, "ground_state": {"method": "r²SCAN", "program": "dft", "energy_above_hull_meV_per_atom": 52, "magnetic_order": "none"}, "notes_on_the_results": {"notes": ["Every transition is moved up by 0.86 eV, which makes the least direct gap 3.85 eV, as in HSE06. That is also its band gap.", "The transition across r²SCAN's least direct gap, at Γ, is weak: its Kane energy 2|p|²/m is 0.17 eV, as a mean over polarisations. No transition at that point up to 3.0 eV higher has a mean Kane energy of 1 eV.", "Some polarisation reaches 1 per μm at 3.86 eV, and at 4.24 eV all of them do, a spread of 0.38 eV. The first polarisation lies along b and the last at 8° from a, 90° apart.", "Up to 11 eV, the mean ε₂, smoothed by 0.1 eV, has peaks of 0.26 at 4.4 eV, 0.69 at 7.6 eV and 2.2 at 8.8 eV.", "The remaining notes are on the crystal's structure and ground state.", "The crystal's relaxation began in space group P-1 with 10 atoms in the primitive cell, and ended within 0.03 Å of the higher symmetry of space group C2/m."]}, "run_times": {"this_property": ["HSE06 single point with band energies (10 atoms, 45 k-points, bands at 7 k-points): 22 s on 16 vCPUs (Intel Xeon).", "r²SCAN single point with independent-particle optics (10 atoms, 80 k-points, 20-point k-mesh for the optics, 84 bands, k·p interpolation between the k-points): 56 s on 4 vCPUs (Intel Xeon).", "r²SCAN single point with independent-particle optics (10 atoms, 80 k-points, 1 k-point for the optics, 20 empty bands): 29 s on 4 vCPUs (Intel Xeon).", "Together these used 12 vCPU-minutes."]}}